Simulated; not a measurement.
{"series": "The Si vacancy on LaSi2 (ThSi2 type)", "what_changes": "the face", "about": "These values are gathered from the members' own records, and the series may have further members that aren't given here. A pair of members is compared in the methods that have both. The methods disagree on it if two put it in opposite orders, each by more than any stated margin, and it's otherwise too close to tell if one is within that margin. Signs are counted likewise. A percentage is null where the mean size is within the margin. Agreement between methods doesn't show that they're right.", "quantities": [{"quantity": "its migration barrier in the easiest direction, in eV"}, {"quantity": "its activation energy in the easiest direction, with its effective formation from the bulk at the exact composition, in eV", "methods_and_checks": ["Plane-wave DFT, on the structures of each member's meta-GGA, which began from a learned potential's search. PBEsol and RPBE are single points. A migration barrier is the highest saddle of the lowest route found on which the defect advances without end, over the lowest form that has the same atoms, which needn't lie on that route. The faces are bare and relaxed, and are ideal cuts unless a note says otherwise. A plane's energy here is the mean of an ideal cut's two sides, so a single face of another plane can be lower. This method missed its lab check. The main method differed from 11 measured barriers of a metal's own adatom, on faces of Al, Cu, Ir, Rh and W, by 22% on average (9 too high), and gave no value for 1 more. Our limit for passing is 20%. Vacancies, formation energies and compounds' faces are unchecked."], "agreement": {"margin": 0.05, "all methods": {"on_each_pair's_order": {"agree": 0, "disagree": 0, "too_close_to_tell": 1}}, "r²SCAN against PBEsol": {"on_each_pair's_order": {"agree": 0, "disagree": 0, "too_close_to_tell": 1}, "mean_difference": 0.01, "mean_absolute_difference_as_percent_of_the_mean_size": 6.6}, "RPBE against PBEsol": {"on_each_pair's_order": {"agree": 0, "disagree": 0, "too_close_to_tell": 1}, "mean_difference": -0.19, "mean_absolute_difference_as_percent_of_the_mean_size": 9.0}}}]}